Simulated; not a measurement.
{"formula": "Sc3GaN", "space_group": "Pm-3m", "property": "surface energy and work function", "of": {"face": "(1 1 1)", "termination": "half a plane of N, with Sc3Ga at 1.26 Å beneath it as cut"}, "method": {"name": "r²SCAN on a slab", "program": "dft", "known_error": "In our r²SCAN tests, work functions were 0.2 eV too low on average and up to 0.7 (37 faces of 16 crystals), and five elements' mean surface energies within 21% of measurement; compounds' are untested."}, "notes": ["The surface stress is rough: in our test on one face of a metal, it went from 0.8 to 1.9 N/m with the mesh and the thickness.", "The cut leaves half of one plane on each side, and a face that ends in a whole plane can have very different values.", "The cut breaks 18.1 Sc–Ga (3.09 Å), 18.1 Sc–Sc (3.09 Å) and 9.1 Sc–N (2.18 Å) bonds per nm², for the two new faces together.", "The slab is bare and stoichiometric. A learned potential (PET-OMat) chose its cut and starting positions, from which r²SCAN relaxed it. A reconstruction may have been missed, and no other thickness was tried."], "values": {"surface_energy_J_per_m2": 1.95, "work_function_eV": 4.26, "tensile_surface_stress_averaged_over_directions_N_per_m": 0.8, "outer_atoms_move_out_from_slab_middle_A": {"N": -0.28}}, "structure": {"cell": {"a": 4.369}, "sites": [["Sc", "3c", 0, 0.5, 0.5], ["Ga", "1a", 0, 0, 0], ["N", "1b", 0.5, 0.5, 0.5]], "relaxed_in": "r²SCAN", "starting_structure": "a calculated one, made by putting other elements into a structure from the Materials Project or the Crystallography Open Database and relaxing it with the learned potential PET-OMat", "slab": {"atoms": 60, "thickness_A": 15.1, "surface_cell": {"a": 6.18, "b": 10.7, "gamma": 90.0}}}, "ground_state": {"method": "r²SCAN", "program": "dft", "energy_above_hull_meV_per_atom": 0, "magnetic_order": "none"}, "notes_on_the_results": {"notes": ["Another cut of this face gives 1.98 J/m², as the mean of its two sides."]}, "run_times": {"this_property": ["The learned potential PET-OMat, first guess at the structure, which DFT may not use (5 atoms): 9 s on 4 vCPUs (AMD EPYC).", "The learned potential PET-OMat, screening and relaxations of candidate slabs, 3 runs (at most 112 atoms): from 35 s (1 face) to 2.1 min (7 faces) on 16 vCPUs (AMD EPYC), summing to 3.3 min.", "r²SCAN relaxation in a fixed cell, 4 runs (cell with vacuum): from 21 s (20 atoms, 81 k-points, 5 steps) to 2.1 min (60 atoms, 24 k-points, 8 steps) on 16 vCPUs (AMD EPYC), summing to 3.7 min.", "r²SCAN single point, 5 runs: from 21 s (20 atoms, 169 k-points, cell with vacuum) to 1.8 min (60 atoms, 54 k-points, cell with vacuum) on 16 vCPUs (AMD EPYC), summing to 3.6 min.", "r²SCAN single point, 2 runs (5 atoms): 35 s (2,106 k-points) and 37 s (2,457 k-points) on 4 vCPUs (AMD EPYC).", "r²SCAN single point (5 atoms, 2,535 k-points): 16 s on 4 vCPUs (Intel Xeon Platinum 8488C).", "Together these used 3.0 vCPU-hours.", "These runs were for 4 cuts of its faces together."]}}